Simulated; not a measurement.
{"formula": "Cd4Te3Se", "space_group": "Pmm2", "property": "Seebeck coefficient against doping and temperature", "of": {"carriers": "electrons"}, "method": {"name": "Boltzmann equation at a constant relaxation time, on r²SCAN's bands with spin–orbit coupling and without rVV10", "program": "The DFT code and BoltzTraP2 26.3.1", "known_error": "In our tests on 18 doped crystals with gaps under 1 eV in r²SCAN, it missed 76 measured coefficients by 24 μV/K in the median, and nine in ten by under 100. Our checks add no k-points between the lines that a note describes, so a value can occasionally be off by several times what they show, above all where many bands cross near an edge, as in a supercell."}, "notes": ["Each mass is that of one parabolic band with as many electrons and the same conductivity or Seebeck coefficient. Those are of the electrons alone, and count the undoped crystal's own among them.", "The values without an axis are for grains of all orientations side by side.", "While one sign of carrier conducts, the coefficient depends on how the relaxation time changes with energy, and not on its length. The second set of values has scattering in proportion to the density of states, which in doped crystals missed measurements by more, nearly always falling short, and sometimes had the wrong sign.", "The highest power factor is sought among the dopings of 10¹⁷ to 10²¹ per cm³ that give the coefficient the carriers' own sign, and leave the Fermi level within 0.5 eV of the gap.", "Doping only moves the Fermi level in the static crystal's bands, which is crude at 10²¹ per cm³. Phonon drag and polarons are left out, and whether the crystal can be so doped or so heated isn't calculated.", "The remaining notes are on the crystal's structure and ground state.", "Without spin–orbit coupling, a narrow gap in r²SCAN+rVV10 of a compound of Sb, Te, Hg or Tl can be too wide as well as too narrow.", "With spin–orbit coupling a gap in r²SCAN+rVV10 is usually too narrow, so it needn't be nearer the real one than the gap without."], "caution": "Some of these results are doubtful; see the notes after them.", "structure": {"cell": {"a": 4.538, "b": 9.084, "c": 6.394}, "sites": [["Cd", "1a", 0, 0, 0], ["Cd", "1b", 0, 0.5, 0.0353], ["Cd", "2h", 0.5, 0.2618, 0.5], ["Te", "1c", 0.5, 0, 0.2603], ["Te", "2g", 0, 0.2581, 0.7595], ["Se", "1d", 0.5, 0.5, 0.2581]], "relaxed_in": "r²SCAN+rVV10", "starting_structure": "a calculated one from the Materials Project"}, "values": {"net_doping_per_cm3": [1e+18, 1e+19, 1e+20, 1e+21], "seebeck_coefficient_microvolt_per_K": {"300 K": [-194, -63, null, null], "600 K": [-284, -120, null, null], "900 K": [-340, -166, null, null]}, "seebeck_coefficient_with_scattering_by_density_of_states_microvolt_per_K": {"300 K": [-144, -28, null, null], "600 K": [-224, -65, null, null], "900 K": [-274, -100, null, null]}, "seebeck_coefficient_by_axis_microvolt_per_K": {"a": {"300 K": [-193, -63, null, null], "600 K": [-284, -120, null, null], "900 K": [-339, -166, null, null]}, "b": {"300 K": [-194, -63, null, null], "600 K": [-284, -120, null, null], "900 K": [-341, -166, null, null]}, "c": {"300 K": [-194, -64, null, null], "600 K": [-285, -120, null, null], "900 K": [-341, -166, null, null]}}, "conductivity_over_relaxation_time_1e18_per_ohm_m_s": {"300 K": [0.28, 2.3, null, null], "600 K": [0.25, 2.2, null, null], "900 K": [0.23, 2.0, null, null]}, "conductivity_over_relaxation_time_by_axis_1e18_per_ohm_m_s": {"a": {"300 K": [0.28, 2.3, null, null], "600 K": [0.25, 2.2, null, null], "900 K": [0.22, 2.0, null, null]}, "b": {"300 K": [0.28, 2.3, null, null], "600 K": [0.25, 2.2, null, null], "900 K": [0.22, 2.0, null, null]}, "c": {"300 K": [0.28, 2.3, null, null], "600 K": [0.25, 2.2, null, null], "900 K": [0.23, 2.0, null, null]}}, "undoped_seebeck_coefficient_microvolt_per_K": {"600 K": -502, "900 K": -336}, "undoped_seebeck_coefficient_with_scattering_by_density_of_states_microvolt_per_K": {"600 K": -691, "900 K": -457}, "undoped_seebeck_coefficient_by_axis_microvolt_per_K": {"a": {"600 K": -397, "900 K": -268}, "b": {"600 K": -595, "900 K": -398}, "c": {"600 K": -527, "900 K": -348}}, "undoped_conductivity_over_relaxation_time_1e18_per_ohm_m_s": {"600 K": 0.001, "900 K": 0.028}, "undoped_conductivity_over_relaxation_time_by_axis_1e18_per_ohm_m_s": {"a": {"600 K": 0.0011, "900 K": 0.03}, "b": {"600 K": 0.00099, "900 K": 0.027}, "c": {"600 K": 0.001, "900 K": 0.028}}, "undoped_carriers_of_each_sign_per_cm3": {"600 K": 3500000000000000.0, "900 K": 1.1e+17}, "fermi_level_above_the_conduction_band_bottom_eV": {"300 K": [0.02, 0.16, null, null], "600 K": [-0.03, 0.14, null, null], "900 K": [-0.11, 0.11, null, null]}, "conductivity_mass_in_electron_masses": {"300 K": [0.1, 0.12, null, null], "600 K": [0.11, 0.13, null, null], "900 K": [0.13, 0.14, null, null]}, "seebeck_mass_in_electron_masses": {"300 K": [0.091, 0.1, null, null], "600 K": [0.097, 0.1, null, null], "900 K": [0.1, 0.11, null, null]}, "highest_power_factor_over_relaxation_time_1e10_W_per_m_K2_s": {"300 K": 1.1, "600 K": 3.1, "900 K": 5.7}, "doping_at_that_power_factor_per_cm3": {"300 K": 2e+18, "600 K": 8e+18, "900 K": 2e+19}, "seebeck_coefficient_at_that_power_factor_microvolt_per_K": {"300 K": -135, "600 K": -133, "900 K": -133}, "gap_of_these_bands_eV": 0.82}, "ground_state": {"method": "r²SCAN+rVV10", "program": "dft", "energy_above_hull_meV_per_atom": 8, "magnetic_order": "none"}, "notes_on_the_results": {"notes": ["The bands have a gap of 0.82 eV, against a gap of 1.03 eV without spin–orbit coupling.", "Within 0.3 eV of their bottom, the conduction bands have minima at Γ (one valley).", "The sums count the calculated bands' states within 1.2 eV of the band edges, with BoltzTraP2's limit on the Fermi function's argument (fd._FD_XMAX) set to 60. For the second set, our script finds the mean squared velocity at each energy in bins of 0.005 meV, on up to eight randomly shifted k-meshes.", "BoltzTraP2 interpolated the bands from 640 k-points that symmetry leaves distinct, and misses further points near the edges by about 1 meV. The crystal's lattice planes lie up to 9.1 Å apart, so each k-point near a band edge was put on a line of 16 across the zone, at right angles to those planes. As a check, the sums were repeated with lines of half as many, and with a Fourier series that is smoother from one line to the next, each time with other random shifts. That changes the given tables of Seebeck coefficients and conductivities by 1% or less, with a coefficient's size taken as at least 86 μV/K and at most 500.", "The undoped values hang on the gap, and the coefficient above all on the assumption that electrons and holes have the same relaxation time. At 600 K they hold only for a perfect crystal, since a real one's defects can outnumber so few carriers. At 300 K so few carriers cross the gap that they aren't given.", "A null Seebeck coefficient at one doping is where the Fermi level would lie over 0.5 eV beyond the gap, which wasn't calculated."]}, "run_times": {"this_property": ["r²SCAN single point, 2 runs (8 atoms): 12 s (36 k-points) and 19 s (140 k-points) on 4 vCPUs.", "r²SCAN single point with band energies, 2 runs (8 atoms, 36 k-points): 8 s (bands at 4 k-points) and 22 s (bands at 78 k-points) on 4 vCPUs (AMD EPYC 9R45).", "r²SCAN+SOC single point with band energies, 6 runs (8 atoms, 36 k-points): from 18 s (bands at 14 k-points) to 5.2 min (bands at 242 k-points) on 16 vCPUs, summing to 11 min.", "BoltzTraP2, band interpolation and Boltzmann transport, 3 runs (8 atoms, 12 bands): from 28 s to 36 s (both of those: 640 irreducible k-points) on 4 vCPUs (AMD EPYC), summing to 96 s.", "BoltzTraP2, band interpolation and search for valleys (8 atoms, 12 bands, 162 irreducible k-points): 7 s on 4 vCPUs (Intel Xeon).", "Together these used 3.1 vCPU-hours."]}}